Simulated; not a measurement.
{"formula": "BiFeO4", "space_group": "Cmmm", "property": "band gap and magnetic moments under pressure", "method": {"name": "r²SCAN+U (U = 2.5 eV on Fe), from cells of slightly less and more volume with the shape and atoms relaxed, at 0 K", "program": "dft", "known_error": "In our tests of r²SCAN on nine mostly stiff crystals without moments, the gap's dE/d ln V was on average 1.0 eV from the measured one and its dE/dP 7 meV per GPa, though a soft crystal's error per GPa can be many times that, and those tests say nothing of a magnet's slopes."}, "notes": ["The slopes leave out spin–orbit coupling, which can change them.", "The remaining notes are on the crystal's structure and ground state.", "In our tests on oxides, the gap in r²SCAN with a U missed measured ones by 0.5 eV on average, and was about as often too wide as too narrow.", "r²SCAN+U can choose the wrong magnetic order, or give one to a crystal that really has none."], "structure": {"cell": {"a": 6.603, "b": 6.774, "c": 3.243}, "sites": [["Bi", "2a", 0, 0, 0], ["Fe", "2c", 0.5, 0, 0.5], ["O", "4g", 0.3143, 0, 0], ["O", "4j", 0, 0.203, 0.5]], "relaxed_in": "r²SCAN+U (U = 2.5 eV on Fe)", "starting_structure": "a calculated one from the Alexandria database"}, "values": {"gap_slope_with_pressure_meV_per_GPa": 24.3, "gap_slope_with_log_volume_eV": -4.21, "least_direct_gap_slope_with_log_volume_eV": -4.21, "log_moment_slope_with_log_volume": 0.01, "hydrostatic_bulk_modulus_GPa": 173}, "ground_state": {"method": "r²SCAN+U", "program": "dft", "energy_above_hull_meV_per_atom": 42, "band_gap_eV": 0.6, "band_gap_with_spin_orbit_eV": 0.62, "magnetic_order": "antiferromagnetic"}, "notes_on_the_results": {"notes": ["With 2% less and more volume (steps of 0.02 in ln V), and the shape and atoms relaxed, in the same magnetic order, the pressure changes by +3.65 and −3.29 GPa, which is a bulk modulus of 173 GPa. Each 1% of volume changes a by 0.36%, b by 0.47% and c by 0.17%.", "The r²SCAN+U gap changes by +85 meV when squeezed and by −83 meV when stretched, so dE/d ln V is −4.21 eV and dE/dP is 24.3 meV per GPa.", "The gap stays direct, so the least direct gap has nearly the same slope.", "The integral of the spin density's size, which is 0.76 μB per atom, changes by −0.02% when squeezed and by +0.01% when stretched, so d ln m/d ln V is 0.01."]}, "run_times": {"this_property": ["r²SCAN+U relaxation in a fixed cell, 7 runs (12 atoms, 256 k-points, spin-polarised): from 10 s (1 step) to 18 s (3 steps) on 16 vCPUs (AMD EPYC), summing to 1.7 min.", "r²SCAN+U single point with band energies, 3 runs (12 atoms, 256 k-points, bands at 65 k-points, spin-polarised): 9 to 12 s each on 16 vCPUs (AMD EPYC), summing to 32 s.", "Together these used 36 vCPU-minutes."]}}